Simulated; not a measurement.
{"formula": "BaPbOsO6", "space_group": "P312", "property": "spin–orbit splittings at the band edges", "method": {"name": "r²SCAN with spin–orbit coupling", "program": "dft", "known_error": "In our tests on 11 semiconductors with no atom heavier than tellurium, r²SCAN's split-off energies were typically 5% under the measured ones (in Carrier and Wei, arXiv:cond-mat/0403409), while its gaps are usually too narrow, and its spin splittings have had only one test against measurement (Sakano et al., arXiv:1205.3005)."}, "notes": ["The bands, and so the gap, were made self-consistent with spin–orbit coupling, with no atom moved.", "Coordinates of k are in the reciprocal axes of the conventional cell.", "The remaining notes are on the crystal's structure and ground state.", "With spin–orbit coupling a gap in r²SCAN is usually too narrow, so it needn't be nearer the real one than the gap without."], "structure": {"cell": {"a": 5.695, "c": 5.438}, "sites": [["Ba", "1a", 0, 0, 0], ["Pb", "1d", "1/3", "2/3", 0.5], ["Os", "1f", "2/3", "1/3", 0.5], ["O", "6l", 0.4, 0.0603, 0.6963]], "relaxed_in": "r²SCAN", "starting_structure": "a calculated one from the Alexandria database"}, "values": {"r²SCAN_gap_without_the_coupling_eV": 0.79, "r²SCAN_gap_with_the_coupling_eV": 0.61, "valence_top_at": "near k = (0.33, 0.33, 0.08)", "conduction_bottom_at": "near k = (0.16, 0.15, 0.03)", "valence_spin_splitting_meV": 53, "conduction_spin_splitting_meV": 200}, "ground_state": {"method": "r²SCAN", "program": "dft", "energy_above_hull_meV_per_atom": 38, "magnetic_order": "none"}, "notes_on_the_results": {"notes": ["Without the coupling, neither edge is a threefold level that lies clear of the other bands, so no split-off energy is given.", "Spins at the valence edge: the band's two branches lie 53 meV apart, with their spins along [0 0 1]. The edge is a valley away from the k-points at which time reversal makes them meet, so it has no linear coefficient. Of such points the band comes nearest to the edge at L, 243 meV lower, near which its branches part by 2αk, with α of 0.20 eV Å roughly along [0 3 1], 0.12 along [2 1 0], and next to nothing at right angles to both.", "Spins at the conduction edge: the band's two branches lie 200 meV apart. The edge is a valley away from the k-points at which time reversal makes them meet, so it has no linear coefficient. Of such points the band comes nearest to the edge at A, 133 meV higher, near which its branches part by 2αk, with α of 0.63 eV Å along [0 0 1] and next to nothing across it.", "The remaining notes are on the crystal's structure and ground state.", "At its size, the gap in r²SCAN is typically 20 to 40% too narrow, by our tests, and can be under half the real one."]}, "run_times": {"this_property": ["r²SCAN+SOC single point with band energies (9 atoms, 5×5×5 k-mesh, with a search for the band edges over many further k-points): 21 s on 16 vCPUs (Intel Xeon)."]}}